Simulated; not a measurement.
{"formula": "Te2O5", "space_group": "P2_1", "property": "Seebeck coefficient against doping and temperature", "of": {"carriers": "holes"}, "method": {"name": "Boltzmann equation at a constant relaxation time, on HSE06's bands with spin–orbit coupling, as our own script fitted them to its levels and r²SCAN's", "program": "The DFT code and BoltzTraP2 26.3.1", "known_error": "In our only tests with gaps over 1 eV in r²SCAN, on three oxides and TiCoSb, whose gaps reach 2.2 eV, it fell short of all 14 measured coefficients, typically by a third."}, "notes": ["BoltzTraP2 interpolated the bands from 316 k-points that symmetry leaves distinct, and misses further points near the edges by about 1 meV.", "Each mass is that of one parabolic band with as many holes and the same conductivity or Seebeck coefficient.", "The values without an axis are for grains of all orientations side by side. In so low a symmetry the axes are the conductivity's principal ones, which are found anew at each doping and temperature.", "While one sign of carrier conducts, the coefficient depends on how the relaxation time changes with energy, and not on its length. The second set of values has scattering in proportion to the density of states, which in doped crystals missed measurements by more, nearly always falling short, and sometimes had the wrong sign.", "The highest power factor is sought among the dopings of 10¹⁷ to 10²¹ per cm³ that give the coefficient the carriers' own sign, and leave the Fermi level within 0.5 eV of the gap.", "Doping only moves the Fermi level in the static crystal's bands, which is crude at 10²¹ per cm³. Phonon drag and polarons are left out, and whether the crystal can be so doped or so heated isn't calculated.", "The remaining notes are on the crystal's structure and ground state.", "The gap in r²SCAN is typically 20 to 30% too narrow, by our tests."], "values": {"net_doping_per_cm3": [1e+18, 1e+19, 1e+20, 1e+21], "seebeck_coefficient_microvolt_per_K": {"300 K": [688, 490, 294, 110], "600 K": [749, 550, 352, 153], "900 K": [776, 578, 379, 179]}, "seebeck_coefficient_with_scattering_by_density_of_states_microvolt_per_K": {"300 K": [651, 453, 262, 107], "600 K": [740, 542, 345, 156], "900 K": [779, 581, 383, 187]}, "seebeck_coefficient_by_axis_microvolt_per_K": {"best conducting": {"300 K": [690, 492, 296, 115], "600 K": [756, 558, 359, 162], "900 K": [784, 586, 387, 187]}, "second": {"300 K": [698, 500, 304, 110], "600 K": [746, 548, 349, 145], "900 K": [769, 571, 372, 170]}, "third": {"300 K": [658, 460, 263, 81], "600 K": [714, 516, 318, 118], "900 K": [746, 548, 349, 151]}}, "conductivity_over_relaxation_time_1e18_per_ohm_m_s": {"300 K": [0.0085, 0.085, 0.85, 8.1], "600 K": [0.0079, 0.079, 0.78, 7.5], "900 K": [0.0072, 0.072, 0.72, 6.9]}, "conductivity_over_relaxation_time_by_axis_1e18_per_ohm_m_s": {"best conducting": {"300 K": [0.014, 0.14, 1.4, 14], "600 K": [0.014, 0.14, 1.4, 14], "900 K": [0.013, 0.13, 1.3, 13]}, "second": {"300 K": [0.0077, 0.077, 0.78, 8.0], "600 K": [0.0073, 0.073, 0.73, 7.0], "900 K": [0.0066, 0.066, 0.66, 6.2]}, "third": {"300 K": [0.0035, 0.035, 0.33, 2.5], "600 K": [0.0025, 0.024, 0.24, 2.0], "900 K": [0.0019, 0.019, 0.19, 1.6]}}, "fermi_level_below_the_valence_band_top_eV": {"300 K": [-0.14, -0.08, -0.02, 0.07], "600 K": [-0.34, -0.22, -0.1, 0.05], "900 K": [-0.55, -0.37, -0.19, 0.02]}, "conductivity_mass_in_electron_masses": {"300 K": [3.3, 3.3, 3.3, 3.5], "600 K": [3.6, 3.6, 3.6, 3.8], "900 K": [3.9, 3.9, 3.9, 4.1]}, "seebeck_mass_in_electron_masses": {"300 K": [4.5, 4.5, 4.5, 4.0], "600 K": [3.6, 3.6, 3.6, 3.1], "900 K": [3.0, 3.0, 2.9, 2.7]}, "highest_power_factor_over_relaxation_time_1e10_W_per_m_K2_s": {"300 K": 11, "600 K": 18, "900 K": 22}, "doping_at_that_power_factor_per_cm3": {"300 K": 5e+20, "600 K": 7e+20, "900 K": 9e+20}, "seebeck_coefficient_at_that_power_factor_microvolt_per_K": {"300 K": 160, "600 K": 179, "900 K": 186}, "gap_of_these_bands_eV": 3.16}, "structure": {"cell": {"a": 5.411, "b": 4.73, "c": 8.028, "beta": 103.82}, "sites": [["Te", "2a", 0.1379, 0, 0.3785], ["Te", "2a", 0.2562, 0.3864, 0.0106], ["O", "2a", 0.0335, 0.6474, 0.0966], ["O", "2a", 0.1222, 0.347, 0.4884], ["O", "2a", 0.1676, 0.5795, 0.7931], ["O", "2a", 0.333, 0.2075, 0.2237], ["O", "2a", 0.4694, 0.1466, 0.9084]], "relaxed_in": "r²SCAN", "starting_structure": "a measured one from the Crystallography Open Database"}, "ground_state": {"method": "r²SCAN", "program": "dft", "energy_above_hull_meV_per_atom": 0, "magnetic_order": "none"}, "notes_on_the_results": {"notes": ["The bands are r²SCAN's, corrected by a fit to HSE06's own levels at 50 k-points. Near the edges the fit misses a point that is left out of it by about 16 meV, on average.", "The bands have a gap of 3.16 eV, against a gap of 2.41 eV in r²SCAN with spin–orbit coupling.", "Within 0.3 eV of their top, the valence bands have maxima at the zone-boundary point k = (0.5, 0, 0) (one valley). Here k is in the reciprocal axes of the conventional cell. Valleys with a barrier of under 15 meV between them count as one."]}, "run_times": {"this_property": ["r²SCAN+SOC single point with band energies, 7 runs (14 atoms, 48 k-points): from 17 s (bands at 11 k-points) to 2.6 min (bands at 103 k-points) on 16 vCPUs (AMD EPYC), summing to 7.8 min.", "Gaussian-process model of a hybrid's correction to the bands, 4 runs: 2 to 3 s each on 4 vCPUs (Intel Xeon), summing to 10 s.", "HSE06+SOC single point with band energies, 3 runs (14 atoms, 18 k-points, light settings): from 6.2 min (bands at 18 k-points) to 11 min (bands at 12 k-points) on 16 vCPUs, summing to 23 min.", "BoltzTraP2, band interpolation and Boltzmann transport (14 atoms, 16 bands, 316 irreducible k-points): 7 s on 4 vCPUs (Intel Xeon).", "BoltzTraP2, band interpolation and search for valleys (14 atoms, 16 bands, 316 irreducible k-points): 3 s on 4 vCPUs (Intel Xeon).", "Together these used 8.3 vCPU-hours."]}}